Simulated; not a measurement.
{"formula": "ZrO2", "space_group": "Pca2_1", "property": "point defect", "of": {"defect": "interstitial Ta"}, "method": {"name": "HSE06 supercell at one k-point, with the atoms relaxed from where r²SCAN left them after a search in PBEsol, and corrected for its size", "program": "VASP 6.6.1, with our DFT code for the band gap and the permittivities, and pydefect 0.10.1 for the correction", "known_error": "Twelve levels of V to Ni in five semiconductors, none an oxide or halide, lay 0.2 eV too near the valence band on average and up to 0.75; those tests had no relaxation in the hybrid and no 4d or 5d guest. This method failed a later check on impurities of many sorts, though it would have passed without the cases in Ge. It missed 11 of 52 measured levels, and we allowed at most a fifth. With each missed one put at a band edge, it was off by 17% of the gap on average, and a guess of mid-gap by 24%. That leaves out 54 more, which it hadn't settled or hadn't been run for. Of the 33 in hosts other than Ge it missed 2, and was off by 9%, against that guess's 24%."}, "notes": ["Charges from +5 to +1 were calculated, in a supercell of 96 atoms whose images lie 10.6 Å apart. There, at one mean-value k-point, away from Γ, VASP relaxed 27 defect structures with PBEsol, and then, with r²SCAN, the best at each charge that the defect held. A relaxation stops, often at its first step in the second functional, once it is predicted to gain under 4 meV more in the first or 8 meV in the second, and that gain is counted. One that runs out of steps may have up to 50 meV left. The size correction (after Kumagai and Oba) uses a static permittivity of 22 to 28 by axis.", "Each charge's spin was chosen at a k-point that splits degenerate levels, and in PBEsol unless another came close there, so a higher one may be the true one. Only its likeliest places were calculated, so a lower one may have been missed. Only the nearest neighbours are listed, so longer bonds may be left out.", "Spin–orbit coupling is left out, though it is strong in the 5d shell of Ta, so any level or spin that involves that shell is less sure.", "The remaining notes are on the crystal's structure and ground state.", "The gap in r²SCAN is typically 20 to 30% too narrow, by our tests."], "caution": "Some of these results are doubtful; see the notes after them.", "values": {"stable_charges": null, "transition_levels": null}, "structure": {"cell": {"a": 5.287, "b": 5.073, "c": 5.098}, "sites": [["Zr", "4a", 0.0306, 0.2336, 0], ["O", "4a", 0.1342, 0.4323, 0.3582], ["O", "4a", 0.2294, 0.9637, 0.7512]], "relaxed_in": "r²SCAN", "starting_structure": "a calculated one from the Materials Project"}, "ground_state": {"method": "r²SCAN", "program": "our DFT code", "energy_above_hull_meV_per_atom": 17, "magnetic_order": "none"}, "notes_on_the_results": {"notes": ["The defect's levels aren't settled, since at a charge of +5 the whole cell rearranged. Started from the same rearrangement, the perfect supercell gains nothing that matters in PBEsol, so the rearrangement is the defect's own, and reaches too far for this cell. The study goes on without counting those runs of the defect, so none of the numbers below is settled.", "VASP then relaxed the perfect cell and six of the defect's structures in HSE06, on the same lattice. The perfect cell's atoms moved by up to 0.02 Å, which gained 0.04 eV, and the defect's structures were given the same moves beforehand. The valence-band top is the perfect cell's highest level, moved by r²SCAN's step from its k-point to the true top. The gap of 5.51 eV is HSE06's by our DFT code on r²SCAN's structure, plus the 0.01 eV by which relaxing widened it at the cell's k-point.", "As the Fermi level rises through the gap, the defect's charge goes from +5 to +4, then +1, then 0. (+5/+4) lies 2.13 eV above the valence-band top and 3.37 eV below the conduction-band bottom. (+4/+1) lies 3.57 eV above the valence-band top and 1.94 eV below the conduction-band bottom. It takes more than one electron at once (negative U), and there the charge +3 lies 0.16 eV higher and +2 lies 0.15 eV higher. (+1/0) isn't settled: at a charge of 0, its electron might trap itself in so polar a crystal, and no distortion that would trap it was calculated. It isn't known whether the defect can turn negative.", "Counting from the valence-band top, the study from r²SCAN's energies, in HSE06's gap of 5.50 eV on r²SCAN's structure, has (+5/+4) at 2.78 eV; (+4/+3) at 3.14 eV; (+3/+1) at 3.34 eV; (+1/0) not settled.", "At a charge of +4, with one unpaired electron and 81% of the atoms' spin on one Ta and one Zr, it has 6 O at 1.92 to 2.02 Å, and 2 O atoms have moved 0.6 to 0.8 Å off their sites. At a charge of +1, it has 7 O at 2.08 to 2.35 Å. At a charge of +5, it has 7 O at 1.90 to 2.29 Å.", "The defect's own relaxation in HSE06 gained 0.04 eV at +5, 0.53 eV at +4, 0.10 eV at +3, 0.03 eV at +2 and 0.03 eV at +1.", "At a charge of +5 the defect can capture an electron from the conduction-band bottom, which frees 3.37 eV. Its luminescence isn't settled, since its levels aren't, so these numbers are only for information. The atoms then move, by 9.6 amu^½ Å in mass-weighted distance, and give 1.62 eV to phonons, so the emission peaks at 1.75 eV. Of that relaxation, 0.42 eV is the correction for the cell's size, mostly for the ions' polarisation beyond it. The motion and its forces are only those within the cell. By the forces that set off that motion, the phonons' mean energy is 48 meV, and so the Huang–Rhys factor is 34. That makes the band 0.65 eV wide at half its height in the cold, and 0.77 eV at 300 K. The two states' parabolas cross 0.47 eV up, which is the classical barrier to capture without light. Any error in HSE06's gap passes into these energies.", "At a charge of +5 at least one starting structure didn't settle, or rearranged the whole cell, and is left out. Where Ta has a partly filled d or f shell, its levels are less sure, since its starting structures and spins come from semilocal functionals, and a hybrid too can misplace such a shell. At a charge of +5 the correction for the cell's size is 2.4 eV. It takes the charge as a point, and hasn't been tested here at so high a charge, so what rests on that state is less sure than usual.", "These further numbers aren't settled. Another state at a charge of +5 isn't counted, since the whole cell rearranged before the hybrid's own relaxation. If it is counted, then by HSE06's own states, at +5, +4, +3, +2 and +1, (+5/+1) lies 1.70 eV below the conduction-band bottom.", "No functional gave this defect settled charges or levels, so there are none to compare. The defect wasn't calculated in DD-RSH-CAM.", "Across a series of dopants between the atoms in this crystal, r²SCAN and HSE06 agree on the trend of the levels that both give as values. Among 10 dopants, 40 pairs of those levels have the same charges and lie at least 5% of the gap apart in some functional, and both put 40 of these pairs in the same order. That leaves out any level that one of them doesn't settle, on which they may agree less. On whether a dopant can turn positive, negative, both or neither anywhere in the gap, they agree for 10 of the 10 whose stable charges both give. DD-RSH-CAM has too few of those levels to be compared.", "The remaining notes are on the crystal's structure and ground state.", "The crystal lies 17 meV per atom above another structure of this formula, a measured one (COD 2300296) in space group P2_1/c."]}, "run_times": {"this_property": ["Our DFT code, r²SCAN single point (12 atoms, 72 k-points): 4 s on 4 vCPUs (AMD EPYC).", "Our DFT code, HSE06 single point with band energies (12 atoms, 36 k-points, bands at 8 k-points): 55 s on 16 vCPUs (Intel Xeon).", "Our DFT code, r²SCAN single point with band energies (12 atoms, 128 k-points, bands at 4 k-points): 6 s on 4 vCPUs (AMD EPYC).", "Our DFT code, r²SCAN DFPT Γ-point phonons, permittivity and Born charges with their ground state (12 atoms, 72 k-points, further k-points of its own for the field's response): 13 s on 16 vCPUs (AMD EPYC).", "pydefect, finite-size charge corrections, 46 runs: 1 to 3 s each on 4 vCPUs, summing to 1.7 min.", "Its runs, timed or not, include those on the perfect crystal, and the semilocal search for the defect's structures."]}}